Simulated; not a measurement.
{"formula": "RbBaPuO4", "space_group": "I4mm", "property": "electric field gradients and quadrupole couplings", "method": {"name": "r²SCAN+U (U = 1 eV on Pu)", "program": "dft", "known_error": "In our tests on 74 crystals, none a known magnet or with a U, 83 quadrupole couplings lay typically 10% from the measured ones, but small ones can be far off, and in four salts with nearly degenerate d orbitals Fe's Mössbauer splittings were mostly 1.6 to 3 times too large."}, "notes": ["The gradients are for atoms at rest. Vzz is the tensor's principal value of largest size. A coupling is the size of eQVzz/h, for the isotope's tabulated quadrupole moment Q (Stone, IAEA, INDC(NDS)-0833, 2021). A site's number counts its element's sites in the structure's order.", "Spin–orbit coupling is left out, which can move the gradients at and beside Pu. In our tests it moved some heavy elements' by next to nothing, and Bi's in Bi₂Se₃ by over half.", "The gradients are those of the magnetic state, whose order, uneven filling of the orbitals or slight distortion can give a site a gradient or an asymmetry that the structure's symmetry forbids. Where it makes a site's atoms differ, the largest is given. An NQR line leaves out the hyperfine field of that order, which would split it.", "The remaining notes are on the crystal's structure and ground state.", "With spin–orbit coupling a gap in r²SCAN+U is usually too narrow, so it needn't be nearer the real one than the gap without.", "r²SCAN+U can choose the wrong magnetic order, or give one to a crystal that really has none."], "caution": "Some of these results are doubtful; see the notes after them.", "structure": {"cell": {"a": 4.392, "c": 13.387}, "sites": [["Rb", "2a", 0, 0, 0], ["Ba", "2a", 0, 0, 0.2943], ["Pu", "2a", 0, 0, 0.6451], ["O", "2a", 0, 0, 0.494], ["O", "2a", 0, 0, 0.797], ["O", "4b", 0, 0.5, 0.1583]], "relaxed_in": "r²SCAN+U (U = 1 eV on Pu)", "starting_structure": "a calculated one from the Alexandria database"}, "values": {"sites": {"Rb": {"Vzz_1e21_V_per_m2": -2.13, "asymmetry": 0.0, "Vzz_axis": "along c (towards a neighbouring O)", "isotope": "87Rb", "quadrupole_coupling_size_MHz": 6.86, "highest_NQR_line_MHz": 3.43}, "Ba": {"Vzz_1e21_V_per_m2": -7.97, "asymmetry": 0.01, "isotope": "137Ba", "quadrupole_coupling_size_MHz": 45.5, "highest_NQR_line_MHz": 22.7}, "Pu": {"Vzz_1e21_V_per_m2": null}, "O1": {"Vzz_1e21_V_per_m2": 3.34, "asymmetry": 0.08, "isotope": "17O", "quadrupole_coupling_size_MHz": 2.07, "highest_NQR_line_MHz": 0.619}, "O2": {"Vzz_1e21_V_per_m2": 2.74, "asymmetry": 0.05, "isotope": "17O", "quadrupole_coupling_size_MHz": 1.69, "highest_NQR_line_MHz": 0.508}, "O3": {"Vzz_1e21_V_per_m2": -2.73, "asymmetry": 0.86, "isotope": "17O", "quadrupole_coupling_size_MHz": 1.69, "highest_NQR_line_MHz": 0.457}}}, "ground_state": {"method": "r²SCAN+U", "program": "dft", "energy_above_hull_meV_per_atom": 0, "magnetic_order": "antiferromagnetic"}, "notes_on_the_results": {"notes": ["In 10²¹ V/m², Vzz comes out as +13.6 (asymmetry 0.63) at Pu. That isn't given as a value, since the f shell may be partly filled, and this calculation can't be relied on for which of its orbitals are filled.", "Where the asymmetry is near 1, Vzz's sign and axis say little.", "The remaining notes are on the crystal's structure and ground state.", "The ground state's moments on plutonium are the spins alone, without the orbital moments that spin–orbit coupling brings. The real moments on plutonium, and their order, may be quite different, or they may vanish.", "The electrons with a U may settle in several states, and this is the lowest that a search found in this cell."]}, "run_times": {"this_property": ["r²SCAN+U single point with electric field gradients (14 atoms, 150 k-points, spin-polarised): 49 s on 16 vCPUs (Intel Xeon)."]}}